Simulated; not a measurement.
{"reaction": "WCl2(NMe2)4 → WCl(NMe2)4 + Cl", "what": "Loss of Cl from dichlorotetrakis(dimethylamido)tungsten as a radical, in the gas", "ligands": {"NMe2": "dimethylamido"}, "about": "Each species is calculated as one uncharged molecule in vacuum, in its lowest form found, whatever its form in a real solid, liquid or vapour. Molecules are chosen to fill series, and some have never been made.", "series": ["Loss of Cl from WCl2Z4 as a radical, in the gas", "Loss of Cl from WClₙ(NMe2)₆₋ₙ as a radical, in the gas"], "method": {"program": "The DFT code, in Gaussian basis sets, with all electrons and scalar relativity (X2C).", "structures": "Shapes, conformers and spins were searched with the learned potential OrbMol-v2. The lowest few of each spin were then relaxed in PBE0-D3(BJ), which also gave the harmonic vibrations. That used x2c-TZVPPall on C and H, and the energies' basis on other atoms.", "energies": "Single points on those structures, each with a search for lower electronic states, in x2c-TZVPPall (quadruple zeta from K on) with added diffuse functions, and with no counterpoise correction. Open shells are unrestricted, and so is a singlet where that lowers it. Each species has the spin that is lowest in ωB97M-V, which is the main method. ωB97M(2) is a double hybrid. Its second-order term can fail badly for a partly filled d shell, above all in the first row.", "thermal_terms": "An ideal gas at 1 bar, of rigid rotors with PBE0-D3(BJ)'s unscaled harmonic vibrations. The entropy of modes under about 100 cm⁻¹ is damped by Grimme's formula. Only one conformer counts, so entropies and free energies of floppy molecules are rough. All the methods share these terms, and the spin–orbit shift.", "charges_and_bond_orders": "Intrinsic charges and spin populations come from the DFT code's own form of intrinsic atomic orbitals, and bond orders are Wiberg–Mayer indices in similar orbitals.", "spin_orbit_coupling": "Its shift is that of self-consistent two-component PBE0, in a triple-zeta basis with spin–orbit core potentials on heavy atoms. A light degenerate radical has its first-order lowering instead, and a free F, Cl or Br atom has its hydride's shift plus that lowering (an atom's from the DFT code's built-in PBE atom)."}, "check_against_measurements": "On 30 measured transition metals' bond enthalpies (nearly all to F, Cl or methyl, and none of them to Zr or Hf), ωB97M-V is off by a mean of 18 kJ/mol (4.8%), and passes the marks that were set beforehand. Its changes between like molecules are 23% off, and 47 of the 49 clear ones have the right sign. The other methods' mean errors are PBE0-D3(BJ) 3.7%, r²SCAN-D4 6.2%, ωB97M(2) 5.3%, CCSD(T) 3.8% on 25. CCSD(T)'s leaves out 1 case with a free Cu atom or opposed spins, withheld by a rule made after this check showed that such values can be far off.", "check_of_the_search": "Of 139 random reactions that were searched again, with 2.5 times the effort and other random starts, 0 of 263 species and 2 of 32 saddles came out over 4 kJ/mol lower. The largest fall in a barrier was 41 kJ/mol (13%). The reaction enthalpies moved by a mean of 0.1 kJ/mol (0.04%). That leaves out 1 whose repeat hadn't ended.", "doubts": ["Some of these results are doubtful; see the notes after them."], "products_less_reactants": {"enthalpy_at_298_K_kJ_per_mol": {"ωB97M-V": 280.1, "PBE0-D3(BJ)": 290.8, "r²SCAN-D4": 325.3, "ωB97M(2)": 313.5}, "agreement": "The 4 values agree on its sign. They span 45 kJ/mol, or 16% of ωB97M-V's.", "its_parts_kJ_per_mol": {"ωB97M-V electronic energy": 288.8, "spin–orbit shift": -5.1, "PBE0-D3(BJ) zero-point energy": -6.4, "heating to 298 K": 2.8}, "PBE0-D3(BJ)_entropy_at_298_K_J_per_mol_K": 152, "ωB97M-V_Gibbs_energy_at_1_bar_kJ_per_mol": {"298 K": 235, "500 K": 205, "700 K": 175}, "D3(BJ)_dispersion's_part_of_PBE0's_value_kJ_per_mol": 16.6}, "the_broken_bond_in_PBE0-D3(BJ)": {"ligand": "Cl", "distances_Å": {"W–Cl": 2.425}, "bond_order": 0.6, "relaxed_force_constant_N_per_m": 130, "ligand's_intrinsic_charge_e": -0.5, "ligand's_Bader_charge_e": -0.64, "electronic_energy_to_part_the_unrelaxed_fragments_kJ_per_mol": 388, "their_relaxation_afterwards_kJ_per_mol": {"the rest": -88, "the ligand": 0}}, "ceilings_on_the_rate": {"method": "A rough ceiling, as no path was searched: the equilibrium constant, times the rate at which the two products would rejoin if every collision of hard spheres 5 Å across did so, and at most kT/h. A barrier to rejoining, a change of spin or the need to line up makes the real rate lower, perhaps by powers of ten. It's the forward rate alone, in the high-pressure limit, so a small molecule at a reactor's pressure can be far slower, and a surface far faster. The rates aren't checked against measurements, and an error of 10 kJ/mol changes one 8-fold at 300 °C. The methods share their entropies, whose error can be tenfold too, and isn't in the spread.", "200 °C": {"log10_of_the_rate_per_s": {"ωB97M-V": -13.2, "PBE0-D3(BJ)": -14.4, "r²SCAN-D4": -18.2, "ωB97M(2)": -16.9}, "spread_across_methods_in_powers_of_ten": 5.0, "in_ωB97M-V": {"set_by": "the products' parting", "ΔH_kJ_per_mol": 280, "log10_of_the_prefactor_of_exp(−ΔH/RT)_per_s": 17.7}}, "300 °C": {"log10_of_the_rate_per_s": {"ωB97M-V": -7.9, "PBE0-D3(BJ)": -8.8, "r²SCAN-D4": -12.0, "ωB97M(2)": -10.9}, "spread_across_methods_in_powers_of_ten": 4.1, "in_ωB97M-V": {"set_by": "the products' parting", "ΔH_kJ_per_mol": 280, "log10_of_the_prefactor_of_exp(−ΔH/RT)_per_s": 17.6}}, "400 °C": {"log10_of_the_rate_per_s": {"ωB97M-V": -4.1, "PBE0-D3(BJ)": -5.0, "r²SCAN-D4": -7.6, "ωB97M(2)": -6.7}, "spread_across_methods_in_powers_of_ten": 3.5, "in_ωB97M-V": {"set_by": "the products' parting", "ΔH_kJ_per_mol": 280, "log10_of_the_prefactor_of_exp(−ΔH/RT)_per_s": 17.6}}}, "species": [{"species": "WCl2(NMe2)4", "name": "dichlorotetrakis(dimethylamido)tungsten", "formula": "C8H24Cl2N4W", "spin": "singlet", "starts_relaxed": {"by the learned potential": 32, "by DFT, until clearly higher": 1}, "in_PBE0-D3(BJ)": {"bonds_to_the_centre": [{"ligand": "Cl", "count": 2, "distances_Å": {"W–Cl": 2.424}, "bond_order": 0.6, "relaxed_force_constant_N_per_m": 130, "ligand's_intrinsic_charge_e": -0.5}, {"ligand": "NMe2", "count": 2, "distances_Å": {"W–N": 1.965}, "bond_order": 0.99, "relaxed_force_constant_N_per_m": 334, "ligand's_intrinsic_charge_e": -0.15}, {"ligand": "NMe2", "count": 2, "distances_Å": {"W–N": 1.982}, "bond_order": 0.97, "relaxed_force_constant_N_per_m": 319, "ligand's_intrinsic_charge_e": -0.15}], "angles_degrees": {"Cl–W–Cl": [83], "Cl–W–N": [88, 89, 171], "N–W–N": [90, 91, 92, 101, 177]}, "centre's_charge_e": {"intrinsic": 1.54, "Bader": 2.67}, "dipole_moment_D": 6.36, "highest_filled_level_eV": -6.03, "orbital_gap_eV": 3.54, "zero_point_energy_kJ_per_mol": 873.9, "entropy_at_298_K_J_per_mol_K": 648, "strongest_harmonic_infrared_bands_[cm⁻¹,km/mol]": [[552, 103], [992, 435], [3005, 412], [3015, 96], [3045, 112]], "atoms_Å": "W 0.000 0.000 0.000; Cl -1.169 -1.207 -1.747; Cl 1.659 0.339 -1.736; C 1.755 2.280 0.851; N 1.171 1.006 1.215; C 1.721 0.557 2.473; H 1.249 2.708 -0.009; H 1.707 2.978 1.695; H 2.808 2.145 0.577; H 1.375 1.203 3.289; H 1.426 -0.464 2.694; H 2.817 0.606 2.462; C -2.883 -0.265 0.810; N -1.497 -0.423 1.198; C -1.411 -1.049 2.496; H -3.459 0.181 1.629; H -2.969 0.353 -0.078; H -3.323 -1.241 0.573; H -0.393 -1.346 2.727; H -2.050 -1.939 2.545; H -1.756 -0.358 3.277; C -1.101 2.090 -1.967; N -0.897 1.660 -0.606; C -1.446 2.616 0.329; H -0.591 3.045 -2.148; H -2.170 2.243 -2.161; H -0.719 1.353 -2.665; H -1.290 2.293 1.357; H -2.522 2.747 0.163; H -0.979 3.600 0.199; C 2.342 -1.850 0.515; N 0.907 -1.679 0.509; C 0.245 -2.963 0.543; H 2.654 -2.360 -0.405; H 2.852 -0.893 0.545; H 2.654 -2.465 1.367; H 0.615 -3.565 1.381; H -0.831 -2.846 0.618; H 0.452 -3.507 -0.386"}}, {"species": "WCl(NMe2)4", "name": "chlorotetrakis(dimethylamido)tungsten", "formula": "C8H24ClN4W", "spin": "doublet", "⟨S²⟩_in_ωB97M-V": 0.756, "starts_relaxed": {"by the learned potential": 32, "by DFT, until clearly higher": 1}, "in_PBE0-D3(BJ)": {"bonds_to_the_centre": [{"ligand": "Cl", "count": 1, "distances_Å": {"W–Cl": 2.462}, "bond_order": 0.54, "relaxed_force_constant_N_per_m": 116, "ligand's_intrinsic_charge_e": -0.56}, {"ligand": "NMe2", "count": 2, "distances_Å": {"W–N": 1.964}, "bond_order": 0.96, "relaxed_force_constant_N_per_m": 334, "ligand's_intrinsic_charge_e": -0.23}, {"ligand": "NMe2", "count": 2, "distances_Å": {"W–N": 1.945}, "bond_order": 1.04, "relaxed_force_constant_N_per_m": 359, "ligand's_intrinsic_charge_e": -0.2}], "angles_degrees": {"Cl–W–N": [86, 87, 177], "N–W–N": [92, 96, 117, 118, 124]}, "centre's_charge_e": {"intrinsic": 1.46, "Bader": 2.42}, "centre's_intrinsic_spin_population": 0.95, "dipole_moment_D": 4.53, "highest_filled_level_eV": -4.85, "orbital_gap_eV": 3.52, "zero_point_energy_kJ_per_mol": 867.6, "entropy_at_298_K_J_per_mol_K": 634, "strongest_harmonic_infrared_bands_[cm⁻¹,km/mol]": [[989, 514], [2986, 152], [2995, 520], [3004, 95], [3028, 102]], "atoms_Å": "W 0.000 0.000 0.000; Cl 0.781 0.155 -2.330; C -0.613 -1.303 2.591; N -0.727 -0.081 1.823; C -1.645 0.830 2.468; H 0.129 -1.968 2.152; H -1.572 -1.836 2.619; H -0.323 -1.091 3.628; H -1.249 1.184 3.430; H -2.598 0.328 2.682; H -1.850 1.690 1.836; C 2.417 -0.332 1.693; N 1.763 -0.688 0.446; C 2.688 -1.404 -0.409; H 2.804 -1.229 2.193; H 3.270 0.333 1.507; H 1.732 0.171 2.372; H 2.204 -1.732 -1.323; H 3.538 -0.769 -0.689; H 3.079 -2.276 0.129; C 0.249 2.808 0.991; N -0.219 1.949 -0.076; C -0.575 2.740 -1.235; H -0.522 3.524 1.306; H 1.116 3.393 0.655; H 0.553 2.233 1.865; H -0.981 2.114 -2.025; H 0.297 3.269 -1.641; H -1.326 3.490 -0.955; C -1.090 -2.268 -1.668; N -1.331 -1.259 -0.665; C -2.742 -1.049 -0.440; H -0.029 -2.498 -1.746; H -1.626 -3.187 -1.401; H -1.429 -1.942 -2.659; H -3.245 -0.707 -1.354; H -3.227 -1.982 -0.124; H -2.910 -0.300 0.334"}}, {"species": "Cl", "name": "chlorine atom", "formula": "Cl", "smiles": "[Cl]", "spin": "doublet", "⟨S²⟩_in_ωB97M-V": 0.752}], "notes_on_the_results": {"doubts": ["Without the double hybrid the functionals' values of the reaction energy still span 45 kJ/mol, and no CCSD(T) decides between them."]}, "run_times": ["search over shapes, conformers and spins, with the learned potential OrbMol-v2, 2 runs (38 to 39 atoms): 671 to 758 s each on 4 vCPUs (AMD EPYC).", "PBE0-D3(BJ) relaxations and vibrations, in the DFT code, 2 runs (38 to 39 atoms): 1,164 to 4,354 s each on 16 vCPUs (AMD EPYC).", "single points in four functionals, with PBE0's charges and bond orders, in the DFT code, 2 runs (38 to 39 atoms): 498 to 579 s each on 16 vCPUs (AMD EPYC).", "PBE0-D3(BJ) relaxations and vibrations, in the DFT code (1 atoms): 5 s on 4 vCPUs (Intel Xeon).", "single points in four functionals, with PBE0's charges and bond orders, in the DFT code (1 atoms): 7 s on 4 vCPUs (Intel Xeon).", "PBE0 single points without and with spin–orbit coupling, in the DFT code, 2 runs (38 to 39 atoms): 47 to 235 s each on 16 vCPUs (AMD EPYC).", "PBE0 single points without and with spin–orbit coupling, in the DFT code (2 atoms): 3 s on 4 vCPUs (AMD EPYC).", "PBE0-D3(BJ) single points of the two unrelaxed fragments, in the DFT code (38 atoms): 55 s on 16 vCPUs (AMD EPYC)."]}